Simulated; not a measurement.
{"series": "A molecule breaks one of a surface atom's bonds (the etchant: CH₂F₂; the proton's relay: none; the surface: β-Si₃N₄(0001) with 6.0 NH₂ and 6.0 NH per nm²; the site: 1; the atom's end groups at first: F; the kind of bond: one to the solid; the earlier steps' gas: HF)", "what_changes": "the number of earlier steps on that atom", "about": "These values are gathered from the members' own records, and the series may have further members that aren't given here. A pair of members is compared in the methods that have both. The methods disagree on it if two put it in opposite orders, each by more than any stated margin, and it's otherwise too close to tell if one is within that margin. Signs are counted likewise. A percentage is null where the mean size is within the margin. Agreement between methods doesn't show that they're right.", "quantities": [{"quantity": "the barrier from the lowest earlier minimum on the surface to the saddle, in eV", "methods_and_checks": ["Plane-wave PAW DFT on slabs in the DFT code, with no zero-point terms. A learned potential proposed the structures, r²SCAN+rVV10 converged them, and any other method is a single point on those. Where 17 saddles from the same search were set against experiments, mostly for small molecules on silicon and metals, r²SCAN+rVV10's energy from the gas was off by 0.38 eV on average (70% of their mean size), and too low in 16. Against seven measured activation energies of eliminations from silanes, halodisilanes and germanes in the gas, r²SCAN+rVV10 with zero-point terms was off by 0.18 eV on average (8%), and missed our mark on the changes between like reactions (0.28 eV off, or about 100% of their mean size). On those molecules ωB97M-V (7%) and CCSD(T) (5%) met our marks. The highest step of one atom's removal didn't predict the measured activation energies of eight whole etches of Si and SiO₂, and missed our mark. Three of those, all by halogens or their atoms, had a stage for which no path to a stable product was found, and the other five were off by 0.8 eV on average (about 80%). RPBE has no dispersion term, so can put a state that dispersion binds, as it does a large adsorbed molecule, far too high. The methods' agreement is therefore also counted without it."], "members": [{"member": "0, (*N)₂(*NH)SiF, bond to *NH (a back bond)", "note": "Its own record lists a doubt.", "r²SCAN+rVV10": 3.84, "HSE06-D3(BJ)": 4.24, "rev-vdW-DF2": 3.83, "RPBE": 4.67, "ωB97M-V": 4.1}, {"member": "1, (*N)₂SiF₂, bond to *N (a back bond)", "note": "Its own record lists a doubt.", "r²SCAN+rVV10": 2.74, "HSE06-D3(BJ)": 3.17, "rev-vdW-DF2": 2.67, "RPBE": 3.31}], "agreement": {"margin": 0.03, "all methods but RPBE": {"on_each_member's_sign": {"agree": 2, "disagree": 0}, "on_each_pair's_order": {"agree": 1, "disagree": 0}}, "all methods": {"on_each_member's_sign": {"agree": 2, "disagree": 0}, "on_each_pair's_order": {"agree": 1, "disagree": 0}}, "HSE06-D3(BJ) against r²SCAN+rVV10": {"on_each_member's_sign": {"agree": 2, "disagree": 0}, "on_each_pair's_order": {"agree": 1, "disagree": 0}, "mean_difference": 0.415, "mean_absolute_difference_as_percent_of_the_mean_size": 12.6, "mean_absolute_difference_in_changes_between_members_as_percent_of_their_mean_size": 2.7}, "rev-vdW-DF2 against r²SCAN+rVV10": {"on_each_member's_sign": {"agree": 2, "disagree": 0}, "on_each_pair's_order": {"agree": 1, "disagree": 0}, "mean_difference": -0.04, "mean_absolute_difference_as_percent_of_the_mean_size": 1.2, "mean_absolute_difference_in_changes_between_members_as_percent_of_their_mean_size": 5.5}, "RPBE against r²SCAN+rVV10": {"on_each_member's_sign": {"agree": 2, "disagree": 0}, "on_each_pair's_order": {"agree": 1, "disagree": 0}, "mean_difference": 0.7, "mean_absolute_difference_as_percent_of_the_mean_size": 21.3, "mean_absolute_difference_in_changes_between_members_as_percent_of_their_mean_size": 23.6}}}, {"quantity": "the largest rise on the whole way from the reactants to the products, any desorption included, in eV", "methods_and_checks": ["Plane-wave PAW DFT on slabs in the DFT code, with no zero-point terms. A learned potential proposed the structures, r²SCAN+rVV10 converged them, and any other method is a single point on those. Where 17 saddles from the same search were set against experiments, mostly for small molecules on silicon and metals, r²SCAN+rVV10's energy from the gas was off by 0.38 eV on average (70% of their mean size), and too low in 16. Against seven measured activation energies of eliminations from silanes, halodisilanes and germanes in the gas, r²SCAN+rVV10 with zero-point terms was off by 0.18 eV on average (8%), and missed our mark on the changes between like reactions (0.28 eV off, or about 100% of their mean size). On those molecules ωB97M-V (7%) and CCSD(T) (5%) met our marks. The highest step of one atom's removal didn't predict the measured activation energies of eight whole etches of Si and SiO₂, and missed our mark. Three of those, all by halogens or their atoms, had a stage for which no path to a stable product was found, and the other five were off by 0.8 eV on average (about 80%). RPBE has no dispersion term, so can put a state that dispersion binds, as it does a large adsorbed molecule, far too high. The methods' agreement is therefore also counted without it."], "members": [{"member": "0, (*N)₂(*NH)SiF, bond to *NH (a back bond)", "note": "Its own record lists a doubt.", "r²SCAN+rVV10": 3.84, "HSE06-D3(BJ)": 4.24, "rev-vdW-DF2": 3.83, "RPBE": 4.7, "ωB97M-V": 4.1}, {"member": "1, (*N)₂SiF₂, bond to *N (a back bond)", "note": "Its own record lists a doubt.", "r²SCAN+rVV10": 2.74, "HSE06-D3(BJ)": 3.17, "rev-vdW-DF2": 2.67, "RPBE": 3.31}], "agreement": {"margin": 0.03, "all methods but RPBE": {"on_each_member's_sign": {"agree": 2, "disagree": 0}, "on_each_pair's_order": {"agree": 1, "disagree": 0}}, "all methods": {"on_each_member's_sign": {"agree": 2, "disagree": 0}, "on_each_pair's_order": {"agree": 1, "disagree": 0}}, "HSE06-D3(BJ) against r²SCAN+rVV10": {"on_each_member's_sign": {"agree": 2, "disagree": 0}, "on_each_pair's_order": {"agree": 1, "disagree": 0}, "mean_difference": 0.415, "mean_absolute_difference_as_percent_of_the_mean_size": 12.6, "mean_absolute_difference_in_changes_between_members_as_percent_of_their_mean_size": 2.7}, "rev-vdW-DF2 against r²SCAN+rVV10": {"on_each_member's_sign": {"agree": 2, "disagree": 0}, "on_each_pair's_order": {"agree": 1, "disagree": 0}, "mean_difference": -0.04, "mean_absolute_difference_as_percent_of_the_mean_size": 1.2, "mean_absolute_difference_in_changes_between_members_as_percent_of_their_mean_size": 5.5}, "RPBE against r²SCAN+rVV10": {"on_each_member's_sign": {"agree": 2, "disagree": 0}, "on_each_pair's_order": {"agree": 1, "disagree": 0}, "mean_difference": 0.715, "mean_absolute_difference_as_percent_of_the_mean_size": 21.7, "mean_absolute_difference_in_changes_between_members_as_percent_of_their_mean_size": 26.4}}}, {"quantity": "the saddle's energy from the gas, in eV", "methods_and_checks": ["Plane-wave PAW DFT on slabs in the DFT code, with no zero-point terms. A learned potential proposed the structures, r²SCAN+rVV10 converged them, and any other method is a single point on those. Where 17 saddles from the same search were set against experiments, mostly for small molecules on silicon and metals, r²SCAN+rVV10's energy from the gas was off by 0.38 eV on average (70% of their mean size), and too low in 16. Against seven measured activation energies of eliminations from silanes, halodisilanes and germanes in the gas, r²SCAN+rVV10 with zero-point terms was off by 0.18 eV on average (8%), and missed our mark on the changes between like reactions (0.28 eV off, or about 100% of their mean size). On those molecules ωB97M-V (7%) and CCSD(T) (5%) met our marks. The highest step of one atom's removal didn't predict the measured activation energies of eight whole etches of Si and SiO₂, and missed our mark. Three of those, all by halogens or their atoms, had a stage for which no path to a stable product was found, and the other five were off by 0.8 eV on average (about 80%). RPBE has no dispersion term, so can put a state that dispersion binds, as it does a large adsorbed molecule, far too high. The methods' agreement is therefore also counted without it."], "members": [{"member": "0, (*N)₂(*NH)SiF, bond to *NH (a back bond)", "note": "Its own record lists a doubt.", "r²SCAN+rVV10": 3.54, "HSE06-D3(BJ)": 3.99, "rev-vdW-DF2": 3.58, "RPBE": 4.7, "ωB97M-V": 3.81}, {"member": "1, (*N)₂SiF₂, bond to *N (a back bond)", "note": "Its own record lists a doubt.", "r²SCAN+rVV10": 2.34, "HSE06-D3(BJ)": 2.82, "rev-vdW-DF2": 2.33, "RPBE": 3.29}], "agreement": {"margin": 0.03, "all methods but RPBE": {"on_each_member's_sign": {"agree": 2, "disagree": 0}, "on_each_pair's_order": {"agree": 1, "disagree": 0}}, "all methods": {"on_each_member's_sign": {"agree": 2, "disagree": 0}, "on_each_pair's_order": {"agree": 1, "disagree": 0}}, "HSE06-D3(BJ) against r²SCAN+rVV10": {"on_each_member's_sign": {"agree": 2, "disagree": 0}, "on_each_pair's_order": {"agree": 1, "disagree": 0}, "mean_difference": 0.465, "mean_absolute_difference_as_percent_of_the_mean_size": 15.8, "mean_absolute_difference_in_changes_between_members_as_percent_of_their_mean_size": 2.5}, "rev-vdW-DF2 against r²SCAN+rVV10": {"on_each_member's_sign": {"agree": 2, "disagree": 0}, "on_each_pair's_order": {"agree": 1, "disagree": 0}, "mean_difference": 0.015, "mean_absolute_difference_as_percent_of_the_mean_size": 0.9, "mean_absolute_difference_in_changes_between_members_as_percent_of_their_mean_size": 4.2}, "RPBE against r²SCAN+rVV10": {"on_each_member's_sign": {"agree": 2, "disagree": 0}, "on_each_pair's_order": {"agree": 1, "disagree": 0}, "mean_difference": 1.06, "mean_absolute_difference_as_percent_of_the_mean_size": 35.9, "mean_absolute_difference_in_changes_between_members_as_percent_of_their_mean_size": 17.5}}}, {"quantity": "the adsorption energy, in eV", "methods_and_checks": ["Plane-wave PAW DFT on slabs in the DFT code, with no zero-point terms. A learned potential proposed the structures, r²SCAN+rVV10 converged them, and any other method is a single point on those. Where 17 saddles from the same search were set against experiments, mostly for small molecules on silicon and metals, r²SCAN+rVV10's energy from the gas was off by 0.38 eV on average (70% of their mean size), and too low in 16. Against seven measured activation energies of eliminations from silanes, halodisilanes and germanes in the gas, r²SCAN+rVV10 with zero-point terms was off by 0.18 eV on average (8%), and missed our mark on the changes between like reactions (0.28 eV off, or about 100% of their mean size). On those molecules ωB97M-V (7%) and CCSD(T) (5%) met our marks. The highest step of one atom's removal didn't predict the measured activation energies of eight whole etches of Si and SiO₂, and missed our mark. Three of those, all by halogens or their atoms, had a stage for which no path to a stable product was found, and the other five were off by 0.8 eV on average (about 80%). RPBE has no dispersion term, so can put a state that dispersion binds, as it does a large adsorbed molecule, far too high. The methods' agreement is therefore also counted without it."], "members": [{"member": "0, (*N)₂(*NH)SiF, bond to *NH (a back bond)", "note": "Its own record lists a doubt.", "r²SCAN+rVV10": -0.29, "HSE06-D3(BJ)": -0.25, "rev-vdW-DF2": -0.24, "RPBE": 0.03, "ωB97M-V": -0.29}, {"member": "1, (*N)₂SiF₂, bond to *N (a back bond)", "note": "Its own record lists a doubt.", "r²SCAN+rVV10": -0.4, "HSE06-D3(BJ)": -0.35, "rev-vdW-DF2": -0.34, "RPBE": -0.02}], "agreement": {"margin": 0.03, "all methods but RPBE": {"on_each_member's_sign": {"agree": 2, "disagree": 0}, "on_each_pair's_order": {"agree": 1, "disagree": 0}}, "all methods": {"on_each_member's_sign": {"agree": 0, "disagree": 0, "too_close_to_tell": 2}, "on_each_pair's_order": {"agree": 1, "disagree": 0}}, "HSE06-D3(BJ) against r²SCAN+rVV10": {"on_each_member's_sign": {"agree": 2, "disagree": 0}, "on_each_pair's_order": {"agree": 1, "disagree": 0}, "mean_difference": 0.045, "mean_absolute_difference_as_percent_of_the_mean_size": 13.0, "mean_absolute_difference_in_changes_between_members_as_percent_of_their_mean_size": 9.1}, "rev-vdW-DF2 against r²SCAN+rVV10": {"on_each_member's_sign": {"agree": 2, "disagree": 0}, "on_each_pair's_order": {"agree": 1, "disagree": 0}, "mean_difference": 0.055, "mean_absolute_difference_as_percent_of_the_mean_size": 15.9, "mean_absolute_difference_in_changes_between_members_as_percent_of_their_mean_size": 9.1}, "RPBE against r²SCAN+rVV10": {"on_each_member's_sign": {"agree": 0, "disagree": 0, "too_close_to_tell": 2}, "on_each_pair's_order": {"agree": 1, "disagree": 0}, "mean_difference": 0.35, "mean_absolute_difference_as_percent_of_the_mean_size": 101.4, "mean_absolute_difference_in_changes_between_members_as_percent_of_their_mean_size": 54.5}}}, {"quantity": "the reaction energy, in eV", "methods_and_checks": ["Plane-wave PAW DFT on slabs in the DFT code, with no zero-point terms. A learned potential proposed the structures, r²SCAN+rVV10 converged them, and any other method is a single point on those. Where 17 saddles from the same search were set against experiments, mostly for small molecules on silicon and metals, r²SCAN+rVV10's energy from the gas was off by 0.38 eV on average (70% of their mean size), and too low in 16. Against seven measured activation energies of eliminations from silanes, halodisilanes and germanes in the gas, r²SCAN+rVV10 with zero-point terms was off by 0.18 eV on average (8%), and missed our mark on the changes between like reactions (0.28 eV off, or about 100% of their mean size). On those molecules ωB97M-V (7%) and CCSD(T) (5%) met our marks. The highest step of one atom's removal didn't predict the measured activation energies of eight whole etches of Si and SiO₂, and missed our mark. Three of those, all by halogens or their atoms, had a stage for which no path to a stable product was found, and the other five were off by 0.8 eV on average (about 80%). RPBE has no dispersion term, so can put a state that dispersion binds, as it does a large adsorbed molecule, far too high. The methods' agreement is therefore also counted without it."], "members": [{"member": "0, (*N)₂(*NH)SiF, bond to *NH (a back bond)", "note": "Its own record lists a doubt. It's to the lowest product found. The lowest product also has Si85–N100 formed, which its energy includes.", "r²SCAN+rVV10": 1.83, "HSE06-D3(BJ)": 2.02, "rev-vdW-DF2": 1.92, "RPBE": 2.97, "ωB97M-V": 1.93}, {"member": "1, (*N)₂SiF₂, bond to *N (a back bond)", "note": "Its own record lists a doubt. It's to the lowest product found. The path's own is -0.21 eV in r²SCAN+rVV10. The lowest product also has Si85–N103 formed, which its energy includes.", "r²SCAN+rVV10": -0.5, "HSE06-D3(BJ)": -0.25, "rev-vdW-DF2": -0.27, "RPBE": 1.04}], "agreement": {"margin": 0.03, "all methods but RPBE": {"on_each_member's_sign": {"agree": 2, "disagree": 0}, "on_each_pair's_order": {"agree": 1, "disagree": 0}}, "all methods": {"on_each_member's_sign": {"agree": 1, "disagree": 1}, "on_each_pair's_order": {"agree": 1, "disagree": 0}}, "HSE06-D3(BJ) against r²SCAN+rVV10": {"on_each_member's_sign": {"agree": 2, "disagree": 0}, "on_each_pair's_order": {"agree": 1, "disagree": 0}, "mean_difference": 0.22, "mean_absolute_difference_as_percent_of_the_mean_size": 18.9, "mean_absolute_difference_in_changes_between_members_as_percent_of_their_mean_size": 2.6}, "rev-vdW-DF2 against r²SCAN+rVV10": {"on_each_member's_sign": {"agree": 2, "disagree": 0}, "on_each_pair's_order": {"agree": 1, "disagree": 0}, "mean_difference": 0.16, "mean_absolute_difference_as_percent_of_the_mean_size": 13.7, "mean_absolute_difference_in_changes_between_members_as_percent_of_their_mean_size": 6.0}, "RPBE against r²SCAN+rVV10": {"on_each_member's_sign": {"agree": 1, "disagree": 1}, "on_each_pair's_order": {"agree": 1, "disagree": 0}, "mean_difference": 1.34, "mean_absolute_difference_as_percent_of_the_mean_size": 115.0, "mean_absolute_difference_in_changes_between_members_as_percent_of_their_mean_size": 17.2}}}]}